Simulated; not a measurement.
{"formula": "MgTi2O5", "space_group": "Cmcm", "property": "the elastic constants, and the bulk, shear and Young's moduli, in a hybrid", "method": {"name": "small strains in a hybrid, starting from the crystal as relaxed in r²SCANh", "program": "dft", "run_in": "r²SCANh", "as_run": ["The DFT code strained the relaxed crystal in r²SCANh. Its stresses are corrected for a coarse k-mesh by runs of r²SCAN."], "in_general": "The crystal is strained slightly along each independent direction, in the hybrid that relaxed it and its own magnetic order. Each cell's atoms are relaxed on a coarse k-mesh, and r²SCAN's change of stress on a fine one corrects for that, except in a magnetic or correlated insulator, or where a strain nearly closes r²SCAN's gap. The moduli are Hill's means at 0 K. The DFT code relaxes the crystal and each strained cell's atoms, and gives the stresses. Our own scripts combine them and fit the constants.", "caveats": ["Real samples have Mg and Ti partly exchanged. This is the fully ordered structure."]}, "notes": ["The DFT code strained the relaxed crystal in r²SCANh. Its stresses are corrected for a coarse k-mesh by runs of r²SCAN."], "values": {"bulk_modulus_in_GPa": 184, "shear_modulus_in_GPa": 82, "Young's_modulus_in_GPa": 215}, "structure": {"cell": {"a": 3.718, "b": 9.695, "c": 9.989}, "sites": [["Mg", "4c", 0, 0.1958, 0.25], ["Ti", "8f", 0, 0.1328, 0.5672], ["O", "4c", 0, 0.7835, 0.25], ["O", "8f", 0, 0.0464, 0.1127], ["O", "8f", 0, 0.3136, 0.0621]], "relaxed_in": "r²SCANh", "starting_structure": "a calculated one from the Materials Project"}, "notes_on_the_results": {"notes": ["Elastic constants in GPa (atoms relaxed under strains of about 1%, x along a and y in the plane of a and b): C₁₁ = 342, C₁₂ = 162, C₁₃ = 116, C₂₂ = 306, C₂₃ = 96.7, C₃₃ = 279, C₄₄ = 85.5, C₅₅ = 94.1, C₆₆ = 57.2.", "A polycrystal, by Hill's mean: bulk modulus 184 GPa, shear modulus 82.3 GPa, Young's modulus 215 GPa, Poisson's ratio 0.31.", "Held at the hybrid's lattice and not its own, and with its atoms relaxed, r²SCAN gives a bulk modulus of 184 GPa and a shear modulus of 79.8 GPa."]}, "run_times": {"this_calculation": ["r²SCAN relaxation in a fixed cell for the elastic constants, 7 runs (16 atoms, 108 k-points): from 15 s (5 steps) to 19 s (6 steps) on 16 vCPUs (AMD EPYC), summing to 2.0 min.", "r²SCANh relaxation in a fixed cell for the elastic constants, 6 runs (16 atoms, 24 k-points): from 79 s to 2.9 min (both of those: 4 steps) on 16 vCPUs, summing to 10 min.", "r²SCAN single point for the elastic constants, 12 runs (16 atoms): from 3 s (24 k-points) to 19 s (108 k-points) on 4 vCPUs (AMD EPYC), summing to 94 s.", "Together these used 3.4 vCPU-hours."]}}